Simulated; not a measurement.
{"formula": "SrAgBiTe3", "space_group": "P2_1/m", "property": "band gap under pressure", "method": {"name": "r²SCAN+rVV10, from cells of slightly less and more volume with the shape and atoms relaxed, at 0 K", "program": "dft", "known_error": "In our tests of r²SCAN on nine mostly stiff crystals without moments, the gap's dE/d ln V was on average 1.0 eV from the measured one and its dE/dP 7 meV per GPa, though a soft crystal's error per GPa can be many times that."}, "notes": ["The remaining notes are on the crystal's structure and ground state.", "The ground state's two gaps alone don't show whether spin–orbit coupling has inverted the bands.", "r²SCAN+rVV10 puts Cu's and Ag's filled d levels too high, so such a compound's gap is typically 0.6 to 1.1 eV too narrow, and can close.", "With spin–orbit coupling a gap in r²SCAN+rVV10 is usually too narrow, unless the bands are inverted, so it needn't be nearer the real one than the gap without."], "caution": "Some of these results are doubtful; see the notes after them.", "structure": {"cell": {"a": 9.059, "b": 4.463, "c": 9.834, "beta": 102.56}, "sites": [["Ag", "2e", 0.0741, 0.25, 0.0784], ["Sr", "2e", 0.1816, 0.25, 0.7528], ["Bi", "2e", 0.6704, 0.25, 0.6556], ["Te", "2e", 0.0989, 0.25, 0.3799], ["Te", "2e", 0.5717, 0.25, 0.3347], ["Te", "2e", 0.7482, 0.25, 0.9849]], "relaxed_in": "r²SCAN+rVV10", "starting_structure": "a calculated one from the Alexandria database"}, "values": {"gap_slope_with_pressure_meV_per_GPa": 50.3, "gap_slope_with_log_volume_eV": -1.8, "least_direct_gap_slope_with_log_volume_eV": -2.46, "hydrostatic_bulk_modulus_GPa": 35.8}, "ground_state": {"method": "r²SCAN+rVV10", "program": "dft", "energy_above_hull_meV_per_atom": 30, "band_gap_eV": 1.02, "band_gap_with_spin_orbit_eV": 0.29, "magnetic_order": "none"}, "notes_on_the_results": {"notes": ["With 2% less and more volume (steps of 0.02 in ln V), and the shape and atoms relaxed, the pressure changes by +0.75 and −0.68 GPa, which is a bulk modulus of 35.8 GPa. Each 1% of volume changes a by 0.57%, b by 0.21% and c by 0.21%, and the angles too.", "The r²SCAN+rVV10 gap changes by +35 meV when squeezed and by −37 meV when stretched, so dE/d ln V is −1.80 eV and dE/dP is 50.3 meV per GPa.", "The least direct gap changes by +49 meV when squeezed and by −49 meV when stretched, so its dE/d ln V is −2.46 eV and its dE/dP is 68.8 meV per GPa.", "Spin–orbit coupling more than halves the gap in r²SCAN+rVV10, so these values, which leave it out, may be far off."]}, "run_times": {"this_property": ["r²SCAN+rVV10 relaxation in a fixed cell, 9 runs (12 atoms, 100 k-points): from 19 s (3 steps) to 33 s (6 steps) on 16 vCPUs (AMD EPYC), summing to 3.7 min.", "r²SCAN+rVV10 single point with band energies, 3 runs (12 atoms, 30 k-points, bands at 37 k-points): 9 to 11 s each on 16 vCPUs (AMD EPYC), summing to 30 s.", "Together these used 67 vCPU-minutes."]}}